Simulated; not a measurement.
{"material": "amorphous SiO₂/largely crystalline HfO₂ with an oxide layer of 75% Ba and 25% Yb", "family": "dipole layers between amorphous silica and largely crystalline hafnia", "design": {"dopant": "Yb", "codopant": "Ba", "share": 75}, "added_cations_1e14_per_cm2": {"Ba": 5.44, "Yb": 1.81}, "method": "Learned potentials made this structure. NEP89 quenched the two films, and PET-MAD relaxed them, and then, with every mass set to 25 u, melted the middle of the stack at 5000 K, held it at 3200 K for 4.5 ps, cooled it to 1400 K in 9 ps and then to 100 K, and relaxed it. r²SCAN in VASP at 420 eV (PAW, Γ point, dipole correction) then relaxed it for up to 12 steps, towards 0.12 eV/Å. Atoms tagged 0 stayed where the potentials put them, and those tagged 2 moved as one body. A threshold shift is the vacuum step of a blank, which is the same stack with a layer of HfO₂, less this stack's. The learned potential is poor for open 4f shells, so it melted Lu in place of Yb, and only the DFT relaxation tells the two apart. There Yb is trivalent, with its 4f electrons held in the core, so their levels are left out of the gap. Our DFT code has no PAW file of Eu, Gd or Yb with 4f in the core, so VASP calculated these cells. The undoped ones are our DFT code's.", "check_against_measurements": "This method missed its check: for six elements, differences between mean shifts were 0.32 V off, where 0.25 was allowed and predicting no change gives 0.44. That supports a large change's direction, and not its size. The other quantities are unchecked. No measured shift was compared for Ba. No measured shift was compared for Yb.", "limits": "There is no silicon channel, gate metal or fixed charge, and the layer was put at the interface by hand. The potentials have no explicit long-range electrostatics. PET-MAD's energies favour large dipoles more than r²SCAN's do, so it probably exaggerates differences between layers. The slab's free faces can set its gap. The melt's height is fixed by an assumed volume for each oxide, which the added thickness mostly repeats.", "note": "This is one small glass. Its step scatters from glass to glass by 0.6 to 1.2 V, depending on the layer, so only the mean of many is a prediction. A state's shares are of its weight inside VASP's PAW spheres, and another division would give other shares.", "zero_of_the_shifts": "The blank only adds HfO₂ to HfO₂, which should shift nothing, yet its vacuum step lies 0.26 ± 0.05 V from that of the stack with no layer, for an unknown cause. So the zero of these shifts is unsure by about that much, and those from the blank were mostly more negative than the measured ones.", "threshold_shift_of_all_cells_V": {"mean": -1.179, "standard_error": 0.086, "cells": 127, "mean_from_the_stack_with_no_layer": -0.911}, "r2SCAN": {"vacuum_step_hafnia_less_silica_eV": 0.423, "slab_gap_eV": 3.445, "highest_filled_state_shares": {"O": 0.94, "Si": 0.0, "Hf": 0.05, "Ba": 0.0, "Yb": 0.01}, "lowest_empty_state_shares": {"O": 0.5, "Si": 0.16, "Hf": 0.02, "Ba": 0.29, "Yb": 0.02}, "threshold_shift_V": -2.264, "largest_force_left_eV_per_angstrom": 0.079, "dopants": {"Ba": {"effective_coordination_number": 4.2, "oxygen_bond_angstrom": 2.635, "share_of_its_oxygens_on_Si": 0.56, "share_of_its_oxygens_on_Hf": 0.56}, "Yb": {"effective_coordination_number": 6.04, "oxygen_bond_angstrom": 2.242, "share_of_its_oxygens_on_Si": 0.0, "share_of_its_oxygens_on_Hf": 1.0}}, "Si_O_Si_bridges": 43, "oxygens_on_one_Si": 10, "O_O_bonds": 0}, "structure_from_the_learned_potentials": {"cell_angstrom": [10.5, 10.5, 30.0], "elements": "O Si O Si O O Si Si O Si O Si O O O O Si O O O O Si Si O O O Si O O O O O Si O O O O Si O O O O Si O O Si Si Si O O O Si O O Si O O O O O O Si Si O O O O O Si Si Si Si O Hf O O Hf O O O Hf Hf O O O Hf O Hf O Hf O O Hf O O O O Hf O O O O O Hf Hf O O Hf Hf O O Hf Hf O Hf O O Hf O O O O O O O O Hf O Hf O Hf O O O O O O Hf O O O Hf Hf Hf O Ba O O O Ba O O O Ba Yb O O Ba Yb Ba Ba", "tags": "00111000011111000101011110011001010101110110101111110011011000000000001111222222211212111121222212111111212122222222212111122221112212121111211111111111111111111", "positions_angstrom": [[10.264, 2.8, 5.583], [2.263, 7.018, 7.128], [3.982, 5.54, 12.961], [6.143, 0.064, 17.167], [3.962, 7.48, 10.771], [3.798, 2.827, 8.373], [10.419, 5.594, 7.623], [8.931, 3.667, 6.092], [3.517, 6.931, 6.125], [4.28, 6.756, 14.075], [4.9, 1.479, 10.246], [3.664, 2.483, 9.967], [7.906, 2.026, 12.534], [5.375, 9.657, 11.062], [2.628, 7.058, 8.708], [5.298, 7.05, 7.948], [6.586, 6.3, 8.541], [7.273, 9.385, 17.015], [7.691, 7.498, 8.606], [8.812, 6.699, 10.819], [1.378, 5.684, 6.945], [1.203, 1.146, 11.421], [5.028, 8.228, 11.702], [8.832, 2.794, 10.012], [1.5, 10.095, 11.146], [4.754, 1.205, 6.431], [3.985, 2.627, 6.768], [6.494, 7.509, 11.85], [1.623, 1.442, 12.923], [5.816, 10.239, 8.402], [1.142, 0.468, 6.214], [4.372, 8.202, 13.202], [9.658, 3.0, 8.653], [6.378, 1.289, 16.167], [2.437, 2.69, 6.22], [1.169, 2.588, 15.223], [10.167, 6.987, 8.4], [7.319, 6.168, 11.349], [3.922, 3.684, 11.084], [7.462, 0.606, 10.341], [7.506, 3.908, 5.306], [1.175, 7.812, 10.588], [5.927, 0.245, 9.968], [3.308, 9.922, 7.524], [10.09, 1.141, 11.254], [5.055, 7.336, 6.361], [0.679, 9.269, 10.04], [9.07, 7.565, 9.446], [6.481, 5.673, 10.038], [6.238, 0.324, 18.846], [9.564, 9.024, 9.95], [3.005, 4.663, 12.013], [1.452, 8.335, 6.62], [1.031, 9.946, 8.62], [2.518, 6.991, 10.276], [2.155, 1.986, 10.37], [5.306, 8.948, 6.138], [2.158, 5.59, 10.995], [7.659, 5.18, 12.525], [5.923, 6.235, 5.496], [10.247, 4.506, 8.806], [1.723, 9.815, 7.198], [6.281, 4.722, 6.067], [6.855, 5.044, 7.556], [4.933, 3.802, 6.139], [8.547, 2.899, 7.475], [9.44, 5.187, 6.402], [0.447, 2.175, 8.068], [0.943, 2.064, 6.499], [4.836, 10.209, 7.096], [2.088, 2.642, 13.924], [8.514, 1.637, 11.127], [9.408, 10.475, 18.94], [9.606, 6.362, 17.102], [0.668, 6.395, 24.631], [0.663, 8.837, 24.692], [9.418, 2.449, 24.27], [2.414, 6.444, 22.672], [4.164, 6.394, 24.629], [2.415, 1.197, 22.688], [2.414, 7.69, 24.261], [2.323, 6.245, 17.129], [7.712, 2.52, 20.67], [9.414, 9.169, 22.879], [7.726, 7.887, 20.83], [5.917, 2.449, 24.27], [4.126, 2.58, 20.787], [5.928, 1.572, 20.522], [9.608, 2.749, 18.848], [2.447, 6.753, 20.595], [5.912, 6.448, 22.671], [2.424, 0.01, 18.932], [0.667, 5.032, 23.154], [2.415, 3.915, 22.873], [7.666, 8.837, 24.694], [0.666, 3.594, 24.689], [7.682, 0.018, 20.987], [9.415, 7.693, 24.262], [4.082, 5.338, 21.01], [4.24, 0.058, 20.866], [9.634, 5.355, 19.085], [5.753, 2.92, 18.904], [2.382, 2.84, 18.955], [9.4, 6.68, 20.582], [4.165, 10.284, 23.17], [0.673, 2.559, 20.874], [9.418, 6.445, 22.675], [0.681, 3.986, 19.477], [7.666, 10.285, 23.172], [5.917, 3.92, 22.875], [7.667, 1.152, 24.647], [2.416, 2.447, 24.27], [0.665, 10.284, 23.171], [9.419, 3.915, 22.871], [7.669, 5.031, 23.152], [0.669, 1.15, 24.647], [4.163, 8.835, 24.69], [9.455, 1.346, 20.509], [4.167, 1.149, 24.646], [8.096, 4.848, 17.05], [2.96, 7.751, 18.591], [0.66, 5.29, 21.093], [0.678, 5.093, 16.794], [5.916, 9.173, 22.883], [7.669, 3.594, 24.685], [5.916, 1.201, 22.688], [5.915, 7.691, 24.261], [3.889, 4.82, 17.326], [7.735, 9.269, 19.287], [5.923, 8.206, 19.074], [4.165, 5.031, 23.153], [2.414, 9.17, 22.879], [7.73, 5.36, 21.015], [9.416, 1.196, 22.689], [0.676, 0.061, 20.996], [7.664, 6.397, 24.625], [2.207, 5.402, 19.103], [2.394, 1.366, 20.534], [0.769, 7.66, 17.222], [4.622, 9.945, 17.176], [4.165, 3.592, 24.686], [4.167, 4.139, 19.318], [4.147, 9.295, 19.186], [5.926, 6.826, 20.652], [5.868, 5.452, 19.214], [7.374, 8.673, 14.5], [1.825, 4.013, 12.946], [5.783, 6.525, 14.546], [3.663, 2.609, 14.209], [3.468, 1.933, 16.719], [3.19, 6.773, 15.27], [9.031, 7.767, 18.647], [0.688, 7.792, 20.455], [6.087, 3.376, 13.673], [7.672, 4.109, 19.19], [9.052, 6.984, 15.254], [4.119, 7.907, 20.836], [10.095, 5.736, 13.268], [0.661, 9.15, 18.853], [5.959, 6.534, 17.011], [9.312, 2.509, 16.383]]}, "structure_after_r2SCAN": {"cell_angstrom": [10.5, 10.5, 30.0], "elements": "O Si O Si O O Si Si O Si O Si O O O O Si O O O O Si Si O O O Si O O O O O Si O O O O Si O O O O Si O O Si Si Si O O O Si O O Si O O O O O O Si Si O O O O O Si Si Si Si O Hf O O Hf O O O Hf Hf O O O Hf O Hf O Hf O O Hf O O O O Hf O O O O O Hf Hf O O Hf Hf O O Hf Hf O Hf O O Hf O O O O O O O O Hf O Hf O Hf O O O O O O Hf O O O Hf Hf Hf O Ba O O O Ba O O O Ba Yb O O Ba Yb Ba Ba", "tags": "00111000011111000101011110011001010101110110101111110011011000000000001111222222211212111121222212111111212122222222212111122221112212121111211111111111111111111", "positions_angstrom": [[10.264, 2.8, 5.583], [2.263, 7.018, 7.128], [4.415, 5.542, 12.892], [6.816, 0.042, 16.883], [4.065, 7.671, 10.64], [3.798, 2.827, 8.373], [10.419, 5.594, 7.623], [8.931, 3.667, 6.092], [3.517, 6.931, 6.125], [4.72, 6.814, 13.968], [5.013, 1.516, 10.206], [3.767, 2.501, 9.962], [8.161, 1.901, 12.536], [5.578, 9.732, 11.084], [2.628, 7.058, 8.708], [5.298, 7.05, 7.948], [6.586, 6.3, 8.541], [7.99, 9.429, 16.609], [7.691, 7.498, 8.606], [8.847, 6.602, 10.776], [1.378, 5.684, 6.945], [1.297, 1.135, 11.341], [5.174, 8.287, 11.631], [8.875, 2.854, 10.037], [1.589, 10.065, 11.149], [4.754, 1.205, 6.431], [3.985, 2.627, 6.768], [6.601, 7.491, 11.705], [1.586, 1.552, 12.84], [5.816, 10.239, 8.402], [1.142, 0.468, 6.214], [4.523, 8.229, 13.106], [9.658, 3.0, 8.653], [6.908, 1.3, 15.878], [2.437, 2.69, 6.22], [1.582, 2.433, 15.226], [10.167, 6.987, 8.4], [7.344, 6.076, 11.315], [4.044, 3.73, 10.999], [7.575, 0.651, 10.217], [7.506, 3.908, 5.306], [1.224, 7.799, 10.583], [6.025, 0.285, 9.939], [3.308, 9.922, 7.524], [10.205, 1.085, 11.014], [5.055, 7.336, 6.361], [0.712, 9.259, 10.056], [9.075, 7.544, 9.457], [6.483, 5.615, 10.003], [7.084, 0.325, 18.521], [9.592, 8.984, 10.002], [3.309, 4.72, 12.05], [1.452, 8.335, 6.62], [1.031, 9.946, 8.62], [2.625, 7.062, 10.292], [2.279, 1.952, 10.327], [5.306, 8.948, 6.138], [2.391, 5.701, 11.129], [7.69, 5.043, 12.446], [5.923, 6.235, 5.496], [10.247, 4.506, 8.806], [1.723, 9.815, 7.198], [6.281, 4.722, 6.067], [6.855, 5.044, 7.556], [4.933, 3.802, 6.139], [8.547, 2.899, 7.475], [9.44, 5.187, 6.402], [0.447, 2.175, 8.068], [0.943, 2.064, 6.499], [4.836, 10.209, 7.096], [2.378, 2.569, 13.857], [8.634, 1.602, 11.064], [10.17, 10.416, 18.627], [10.338, 6.222, 16.897], [1.437, 6.353, 24.332], [1.432, 8.795, 24.394], [10.187, 2.407, 23.971], [3.183, 6.402, 22.374], [4.933, 6.352, 24.331], [3.184, 1.155, 22.39], [3.183, 7.648, 23.963], [3.013, 6.176, 16.994], [8.466, 2.454, 20.421], [10.183, 9.127, 22.58], [8.474, 7.86, 20.536], [6.686, 2.407, 23.971], [4.883, 2.528, 20.5], [6.69, 1.52, 20.24], [10.335, 2.694, 18.622], [3.184, 6.698, 20.353], [6.681, 6.406, 22.373], [3.165, -0.016, 18.66], [1.436, 4.99, 22.855], [3.184, 3.873, 22.574], [8.435, 8.795, 24.396], [1.434, 3.552, 24.39], [8.457, -0.042, 20.683], [10.184, 7.651, 23.964], [4.859, 5.299, 20.734], [5.023, 0.009, 20.563], [10.336, 5.302, 18.848], [6.524, 2.873, 18.649], [3.139, 2.799, 18.688], [10.124, 6.643, 20.322], [4.934, 10.241, 22.872], [1.433, 2.515, 20.56], [10.187, 6.403, 22.377], [1.423, 3.959, 19.161], [8.435, 10.243, 22.874], [6.686, 3.877, 22.576], [8.436, 1.11, 24.348], [3.185, 2.405, 23.972], [1.434, 10.242, 22.872], [10.188, 3.873, 22.572], [8.438, 4.989, 22.853], [1.438, 1.108, 24.348], [4.932, 8.793, 24.392], [10.221, 1.29, 20.237], [4.936, 1.107, 24.347], [8.828, 4.688, 16.804], [3.578, 7.755, 18.388], [1.415, 5.234, 20.798], [1.429, 4.943, 16.809], [6.685, 9.131, 22.584], [8.438, 3.552, 24.386], [6.685, 1.159, 22.39], [6.684, 7.649, 23.963], [4.657, 4.801, 17.067], [8.485, 9.232, 18.995], [6.66, 8.194, 18.786], [4.934, 4.989, 22.855], [3.183, 9.128, 22.581], [8.47, 5.335, 20.749], [10.185, 1.154, 22.391], [1.432, 0.012, 20.702], [8.432, 6.354, 24.326], [3.02, 5.328, 18.905], [3.137, 1.354, 20.263], [1.436, 7.549, 16.968], [5.32, 9.889, 16.974], [4.934, 3.55, 24.388], [4.939, 4.093, 19.045], [4.858, 9.222, 18.958], [6.68, 6.793, 20.376], [6.624, 5.418, 18.949], [8.127, 8.59, 14.202], [2.181, 4.039, 13.019], [6.262, 6.762, 14.354], [3.959, 2.368, 13.964], [3.922, 1.673, 16.542], [3.686, 6.737, 15.171], [9.68, 7.674, 18.318], [1.402, 7.718, 20.162], [6.391, 3.166, 13.865], [8.416, 4.05, 18.978], [9.668, 6.778, 15.028], [4.87, 7.85, 20.558], [10.234, 5.375, 13.035], [1.432, 9.077, 18.582], [6.805, 6.455, 16.747], [9.755, 2.149, 16.306]]}, "run_times": ["melt and quench of 2 cells with the learned potential PET-MAD, 64 runs (161 atoms): 2,278 to 5,481 s each on 4 vCPUs (AMD EPYC, Intel Xeon).", "r²SCAN relaxation in VASP, 127 runs (161 atoms): 1,347 to 9,140 s each on 16 vCPUs (AMD EPYC, Intel Xeon).", "HSE06 single point in VASP, 4 runs (161 atoms): 1,898 to 2,344 s each on 16 vCPUs (AMD EPYC)."]}